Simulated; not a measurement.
{"material": "Co(0001) on ThO₂(111) (fluorite structure)", "family": "metal films on oxides and halides", "design": {"metal": "Co(0001)", "substrate": "ThO2(111)"}, "interface": "Co(0001) on ThO₂(111) (fluorite structure)", "metal_structure": "hcp", "model": "A clean film on a clean face, at 0 K. It is strained to a common cell with at least six of its atoms to a layer, and never to a smaller one or a multiple of that, even where the two lattices match, so it usually meets the face at many different sites. The work of adhesion is the work to part them, or twice the metal's surface energy if that is less. The contact angle follows from it by the Young–Dupré equation.", "method": "r²SCAN+rVV10 with PAW at 450 eV, in the DFT code. The learned potential PET-MAD searched for the face's reconstruction and the film's placing, and DFT relaxed the lowest that it found, with the ceramic's lower half held and the film's outer layers rigid. There is no dipole correction. Each material's crystal and surface energy, and an insulator's band edges, were calculated once beforehand, and aren't among this design's timed runs.", "check_against_measurements": {"summary": "The work of adhesion was compared with published wetting, mostly read at second hand (Harding 1970, Ogino 1973, Li 1992, Gladkikh 2015, and others). Nearly all is of liquid drops, whose works were divided by 0.78, the median ratio of the liquids' measured tensions to the calculated surface energies. On 46 pairs, changes were 0.73 J/m² off, against 0.84 for predicting none, but changes of substrate alone were no better than predicting none, and Fe, Co and Ni on silica came out about 1 J/m² too low. So the least change is supported only for a change of metal. A single contact angle, fitted to all pairs, does better, at 0.60. Pairs that reacted in the laboratory were left out, though some are allowed here, such as Ti on MgO. The angle was not scored, and the height and the barrier are unchecked. Three pairs that were found later, on Y₂O₃ and BaTiO₃, were missed by 0.4 to 0.6 J/m², and leave those figures nearly as they are. Only 16 of the listed crystals were compared, so the rest are unchecked, as are films of Sb, Bi and compounds.", "properties": {"work of adhesion": {"bar": "missed, with an error in a change of 0.73 J/m² where at most 0.45 was allowed, and 73% of signs right where 80% were needed", "least_change_taken_as_resolved": "0.8 J/m²"}}, "failed": {"a work of adhesion's change between two substrates": "an error in a change of 0.68 J/m², against a bar of 0.45 and 0.60 for predicting no change"}}, "known_limit": "The work to part is the strained film's, while the metal's surface energy is the unstrained one. The contact angle, the cap on the work of adhesion and any interface energy therefore mix the two, and may be biased where the strain changes the film's area by over 5%, as it does in this cell. The size of that bias wasn't calculated.", "warnings": ["The pair was screened for reactions by a potential with no spin, which can miss this metal's."], "work_of_adhesion_J_per_m2": 1.25, "work_to_part_J_per_m2": 1.25, "work_to_part_before_sides_relax_J_per_m2": 1.57, "work_to_part_by_PET_MAD_J_per_m2": 1.44, "given_back_as_sides_relax_J_per_m2": {"film": 0.23, "ceramic": 0.09}, "contact_angle_degrees": 121, "metal_surface_energy_J_per_m2": 2.55, "ceramic_surface_energy_mean_of_both_faces_J_per_m2": 1.17, "first_layer_above_highest_ceramic_atom_angstrom": 1.8, "first_layer_to_nearest_ceramic_atom": {"Co–O": {"least_angstrom": 2.0, "mean_angstrom": 2.57, "film_atoms": 19, "film_atoms_near_the_least": 9, "near_means_within_angstrom": 0.35}, "Co–Th": {"least_angstrom": 3.06, "mean_angstrom": 3.27, "film_atoms": 19, "film_atoms_near_the_least": 16, "near_means_within_angstrom": 0.35}}, "in_the_top_angstrom_of_a_cell_of_the_bare_face": "1 O and 1 Th", "area_angstrom2": 94.6, "film_principal_strains": [-0.027, -0.0271], "angle_as_laid_between_film_shortest_in_plane_bond_and_face_shortest_repeat_degrees": 17.5, "k_mesh": [3, 3, 1], "electron_barrier_with_HSE06_edges_eV": 2.46, "ceramic_HSE06_gap_on_its_mesh_eV": 6.26, "barrier_range_over_the_middle_atoms_eV": 0.13, "barrier_definition": "The bulk's HSE06 conduction edge, lined up on the electrostatic potential at the slab's middle atoms, less the slab's r²SCAN+rVV10 Fermi level. The range is the span of those atoms' line-ups. That span is between single sites of a thin, relaxed slab, and isn't the mean's error. In 173 test designs the innermost atoms alone moved the mean by at most about 0.25 eV.", "bulk_HSE06_and_r2SCAN_edges_seconds_on_16_CPUs": 8, "structure_relaxed_by_PET_MAD": {"cell_angstrom": [[-1.975, 10.264, 0.0], [-7.901, -6.842, 0.0], [0.0, 0.0, 26.86]], "elements": ["O", "O", "O", "O", "O", "O", "O", "Th", "Th", "Th", "Th", "Th", "Th", "Th", "O", "O", "O", "O", "O", "O", "O", "O", "O", "O", "O", "O", "O", "O", "Th", "Th", "Th", "Th", "Th", "Th", "Th", "O", "O", "O", "O", "O", "O", "O", "O", "O", "O", "O", "O", "O", "O", "Th", "Th", "Th", "Th", "Th", "Th", "Th", "O", "O", "O", "O", "O", "O", "O", "Co", "Co", "Co", "Co", "Co", "Co", "Co", "Co", "Co", "Co", "Co", "Co", "Co", "Co", "Co", "Co", "Co", "Co", "Co", "Co", "Co", "Co", "Co", "Co", "Co", "Co", "Co", "Co", "Co", "Co", "Co", "Co", "Co", "Co", "Co", "Co", "Co", "Co", "Co", "Co", "Co", "Co", "Co", "Co", "Co", "Co", "Co", "Co", "Co", "Co", "Co", "Co", "Co", "Co", "Co", "Co", "Co", "Co", "Co", "Co", "Co", "Co", "Co", "Co", "Co", "Co", "Co", "Co", "Co", "Co", "Co", "Co", "Co", "Co", "Co", "Co"], "positions_angstrom": [[-3.952, 2.282, 5.5], [-1.977, 5.703, 5.5], [-7.902, 2.282, 5.5], [-1.977, -1.14, 5.5], [-7.902, -4.561, 5.5], [-5.927, -1.14, 5.5], [-5.927, 5.703, 5.5], [-5.928, 1.142, 6.263], [-3.953, 4.563, 6.263], [-1.977, 7.984, 6.263], [-3.953, -2.28, 6.263], [-1.977, 1.142, 6.263], [-7.903, -2.28, 6.263], [-7.903, 4.563, 6.263], [-7.902, -0.0, 7.082], [-5.927, 3.421, 7.082], [-3.952, 6.842, 7.082], [-5.927, -3.421, 7.082], [-3.952, -0.0, 7.082], [-1.977, 3.421, 7.082], [-0.001, -0.0, 7.082], [-5.926, 1.14, 8.637], [-3.951, 4.561, 8.637], [-1.975, 7.982, 8.637], [-3.951, -2.281, 8.637], [-1.975, 1.14, 8.637], [-7.901, -2.281, 8.637], [-7.901, 4.561, 8.637], [-7.901, -0.0, 9.46], [-5.926, 3.421, 9.46], [-3.95, 6.842, 9.46], [-5.926, -3.421, 9.46], [-3.95, -0.0, 9.46], [-1.975, 3.421, 9.46], [0.0, 0.0, 9.46], [-3.964, 2.278, 10.292], [-1.971, 5.696, 10.261], [-7.873, 2.289, 10.265], [-1.957, -1.16, 10.302], [-7.94, -4.565, 10.291], [-5.948, -1.138, 10.306], [-5.922, 5.728, 10.266], [-7.975, 0.072, 11.885], [-5.954, 3.49, 11.909], [-3.927, 6.779, 11.911], [-5.959, -3.478, 11.86], [-3.929, -0.021, 11.849], [-2.021, 3.443, 11.894], [-9.784, 3.398, 11.903], [-3.911, 2.218, 12.74], [-1.962, 5.703, 12.688], [-7.875, 2.308, 12.746], [-1.992, -1.177, 12.741], [-7.932, -4.533, 12.734], [-5.944, -1.12, 12.747], [-5.954, 5.719, 12.702], [-5.889, 1.159, 13.334], [-4.007, 4.439, 13.772], [-1.976, 8.014, 13.718], [-4.015, -2.306, 13.336], [-1.921, 1.042, 13.371], [-7.934, -2.212, 13.374], [-7.931, 4.688, 13.764], [-2.249, 6.865, 15.339], [-4.526, 6.108, 15.491], [-2.803, 4.464, 15.32], [-1.018, 2.873, 15.534], [-5.041, 3.77, 15.342], [-3.31, 2.116, 15.567], [-1.573, 0.596, 15.231], [-9.657, 2.271, 15.343], [-7.317, 2.968, 15.544], [-5.624, 1.355, 15.228], [-3.821, -0.199, 15.522], [-4.059, 8.452, 15.571], [-7.861, 0.634, 15.539], [-6.086, -0.951, 15.588], [-4.301, -2.527, 15.226], [-8.323, -1.726, 15.224], [-6.596, -3.277, 15.549], [-6.88, 5.347, 15.382], [-7.106, -5.65, 15.368], [-3.594, 7.094, 17.406], [-5.915, 6.39, 17.305], [-4.13, 4.77, 17.411], [-2.373, 3.174, 17.417], [-6.397, 4.067, 17.379], [-4.686, 2.436, 17.35], [-2.866, 0.798, 17.408], [-3.08, 9.475, 17.367], [-8.725, 3.315, 17.37], [-6.936, 1.699, 17.394], [-5.167, 0.114, 17.41], [-3.42, -1.541, 17.406], [-9.227, 0.987, 17.405], [-7.478, -0.659, 17.417], [-5.672, -2.268, 17.424], [-1.836, 5.488, 17.246], [-7.98, -2.969, 17.405], [-6.22, -4.606, 17.412], [-0.586, 1.507, 17.331], [-2.26, 6.81, 19.357], [-4.548, 6.09, 19.357], [-2.78, 4.469, 19.357], [-1.013, 2.849, 19.357], [-5.067, 3.749, 19.357], [-3.3, 2.128, 19.357], [-1.533, 0.508, 19.357], [-9.642, 2.309, 19.357], [-7.354, 3.029, 19.357], [-5.587, 1.408, 19.357], [-3.82, -0.212, 19.357], [-4.028, 8.431, 19.357], [-7.874, 0.688, 19.357], [-6.107, -0.933, 19.357], [-4.34, -2.553, 19.357], [-8.394, -1.653, 19.357], [-6.627, -3.274, 19.357], [-6.835, 5.37, 19.357], [-7.147, -5.614, 19.357], [-3.612, 7.11, 21.36], [-5.899, 6.39, 21.36], [-4.132, 4.77, 21.36], [-2.364, 3.149, 21.36], [-6.419, 4.049, 21.36], [-4.652, 2.429, 21.36], [-2.884, 0.808, 21.36], [-3.092, 9.451, 21.36], [-8.706, 3.329, 21.36], [-6.939, 1.708, 21.36], [-5.171, 0.088, 21.36], [-3.404, -1.533, 21.36], [-9.226, 0.988, 21.36], [-7.458, -0.632, 21.36], [-5.691, -2.253, 21.36], [-1.845, 5.49, 21.36], [-7.978, -2.973, 21.36], [-6.211, -4.594, 21.36], [-0.597, 1.528, 21.36]]}, "structure_relaxed_by_DFT": {"cell_angstrom": [[-1.975, 10.264, 0.0], [-7.901, -6.842, 0.0], [0.0, 0.0, 26.86]], "elements": ["O", "O", "O", "O", "O", "O", "O", "Th", "Th", "Th", "Th", "Th", "Th", "Th", "O", "O", "O", "O", "O", "O", "O", "O", "O", "O", "O", "O", "O", "O", "Th", "Th", "Th", "Th", "Th", "Th", "Th", "O", "O", "O", "O", "O", "O", "O", "O", "O", "O", "O", "O", "O", "O", "Th", "Th", "Th", "Th", "Th", "Th", "Th", "O", "O", "O", "O", "O", "O", "O", "Co", "Co", "Co", "Co", "Co", "Co", "Co", "Co", "Co", "Co", "Co", "Co", "Co", "Co", "Co", "Co", "Co", "Co", "Co", "Co", "Co", "Co", "Co", "Co", "Co", "Co", "Co", "Co", "Co", "Co", "Co", "Co", "Co", "Co", "Co", "Co", "Co", "Co", "Co", "Co", "Co", "Co", "Co", "Co", "Co", "Co", "Co", "Co", "Co", "Co", "Co", "Co", "Co", "Co", "Co", "Co", "Co", "Co", "Co", "Co", "Co", "Co", "Co", "Co", "Co", "Co", "Co", "Co", "Co", "Co", "Co", "Co", "Co", "Co", "Co", "Co"], "positions_angstrom": [[-3.952, 2.282, 5.5], [-1.977, 5.703, 5.5], [-7.902, 2.282, 5.5], [-1.977, -1.14, 5.5], [-7.902, -4.561, 5.5], [-5.927, -1.14, 5.5], [-5.927, 5.703, 5.5], [-5.928, 1.142, 6.263], [-3.953, 4.563, 6.263], [-1.977, 7.984, 6.263], [-3.953, -2.28, 6.263], [-1.977, 1.142, 6.263], [-7.903, -2.28, 6.263], [-7.903, 4.563, 6.263], [-7.902, -0.0, 7.082], [-5.927, 3.421, 7.082], [-3.952, 6.842, 7.082], [-5.927, -3.421, 7.082], [-3.952, -0.0, 7.082], [-1.977, 3.421, 7.082], [-0.001, -0.0, 7.082], [-5.926, 1.14, 8.637], [-3.951, 4.561, 8.637], [-1.975, 7.982, 8.637], [-3.951, -2.281, 8.637], [-1.975, 1.14, 8.637], [-7.901, -2.281, 8.637], [-7.901, 4.561, 8.637], [-7.901, 0.0, 9.46], [-5.926, 3.421, 9.46], [-3.95, 6.842, 9.46], [-5.926, -3.421, 9.46], [-3.95, 0.0, 9.46], [-1.975, 3.421, 9.46], [0.0, 0.0, 9.46], [-3.956, 2.271, 10.276], [-1.971, 5.7, 10.272], [-7.882, 2.294, 10.286], [-1.972, -1.162, 10.284], [-7.927, -4.558, 10.29], [-5.933, -1.14, 10.287], [-5.93, 5.708, 10.27], [-7.936, 0.025, 11.863], [-5.884, 3.465, 11.886], [-3.941, 6.784, 11.886], [-5.942, -3.448, 11.855], [-3.929, -0.005, 11.861], [-2.049, 3.441, 11.887], [-9.868, 3.404, 11.847], [-3.938, 2.25, 12.675], [-1.968, 5.724, 12.671], [-7.898, 2.299, 12.686], [-1.972, -1.163, 12.678], [-7.926, -4.569, 12.68], [-5.938, -1.145, 12.686], [-5.963, 5.7, 12.672], [-5.908, 1.144, 13.321], [-3.984, 4.562, 13.791], [-1.946, 8.014, 13.5], [-3.978, -2.31, 13.358], [-1.951, 1.074, 13.426], [-7.933, -2.266, 13.336], [-7.962, 4.587, 13.47], [-2.156, 6.628, 15.676], [-4.431, 5.901, 15.537], [-2.679, 4.243, 15.516], [-0.918, 2.672, 15.754], [-5.001, 3.556, 15.538], [-3.228, 1.925, 15.725], [-1.477, 0.372, 15.424], [-9.586, 2.076, 15.446], [-7.248, 2.792, 15.765], [-5.535, 1.179, 15.283], [-3.759, -0.384, 15.725], [-3.961, 8.236, 15.762], [-7.78, 0.437, 15.733], [-6.004, -1.131, 15.745], [-4.244, -2.707, 15.319], [-8.242, -1.883, 15.307], [-6.491, -3.459, 15.732], [-6.765, 5.156, 15.666], [-7.011, -5.839, 15.498], [-3.522, 6.883, 17.642], [-5.808, 6.203, 17.525], [-4.038, 4.569, 17.55], [-2.296, 2.967, 17.649], [-6.305, 3.864, 17.642], [-4.589, 2.221, 17.556], [-2.762, 0.596, 17.626], [-2.994, 9.273, 17.575], [-8.634, 3.123, 17.589], [-6.83, 1.489, 17.628], [-5.09, -0.078, 17.636], [-3.341, -1.746, 17.621], [-9.145, 0.819, 17.616], [-7.393, -0.861, 17.64], [-5.566, -2.467, 17.631], [-1.738, 5.281, 17.524], [-7.885, -3.15, 17.62], [-6.14, -4.817, 17.622], [-0.5, 1.312, 17.578], [-2.174, 6.608, 19.688], [-4.461, 5.888, 19.688], [-2.694, 4.268, 19.688], [-0.926, 2.647, 19.688], [-4.981, 3.547, 19.688], [-3.214, 1.927, 19.688], [-1.446, 0.306, 19.688], [-9.555, 2.107, 19.688], [-7.268, 2.827, 19.688], [-5.501, 1.206, 19.688], [-3.733, -0.414, 19.688], [-3.941, 8.229, 19.688], [-7.788, 0.486, 19.688], [-6.021, -1.134, 19.688], [-4.253, -2.755, 19.688], [-8.308, -1.855, 19.688], [-6.54, -3.475, 19.688], [-6.748, 5.168, 19.688], [-7.06, -5.816, 19.688], [-3.526, 6.908, 21.692], [-5.813, 6.188, 21.692], [-4.045, 4.568, 21.692], [-2.278, 2.947, 21.692], [-6.332, 3.847, 21.692], [-4.565, 2.227, 21.692], [-2.798, 0.606, 21.692], [-3.006, 9.249, 21.692], [-8.62, 3.127, 21.692], [-6.852, 1.506, 21.692], [-5.085, -0.114, 21.692], [-3.318, -1.735, 21.692], [-9.14, 0.786, 21.692], [-7.372, -0.834, 21.692], [-5.605, -2.455, 21.692], [-1.758, 5.288, 21.692], [-7.892, -3.175, 21.692], [-6.125, -4.796, 21.692], [-0.511, 1.326, 21.692]]}, "notes_on_the_results": {"warnings": ["The ceramic's top, from which the height is taken, is at its highest O, and 0.37 Å above the bare face's. Of the atoms in its outer 1 Å, 1 of 7 O has risen by 0.37 Å. The rest have kept their heights within 0.1 Å."]}, "run_times": ["search of a film's placings with PET-MAD (139 atoms): 325 s on 16 vCPUs (Intel Xeon).", "r²SCAN+rVV10 relaxation of a slab (139 atoms): 1,713 s on 60 vCPUs (AMD EPYC).", "r²SCAN+rVV10 relaxation of a slab, 4 runs (63 to 76 atoms): 42 to 2,002 s each on 16 vCPUs (AMD EPYC, Intel Xeon).", "r²SCAN+rVV10 levels of a slab (139 atoms): 202 s on 60 vCPUs (AMD EPYC)."]}